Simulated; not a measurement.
{"formula": "GdY2Mg3HgAl2", "space_group": "Amm2", "property": "relaxed structure and formation energy", "method": {"name": "r²SCAN", "program": "our DFT code", "known_error": "On alloys and other crystals with few anions or none in our tests, it missed measured formation enthalpies by 0.05 eV per atom and volumes by 1.5% on average. Its competing phases and elements may have used any of our builds. Put on one zero, their energies agreed within 0.13 meV per atom in nine of ten, but about one magnetic run in fifty ended in another state."}, "notes": ["A learned potential took the relaxation's first steps, and DFT finished it. No distortion of lower symmetry was looked for, except any that an order of spins or orbitals brings, so the crystal may be unstable against one.", "The values with spin–orbit coupling rest on a further run, with no atom moved and the spins started along c. All the others leave it out. In our tests on six compounds, our DFT code and VASP differed by 0.01 eV per atom on average in the coupling's effect on the formation energy.", "The hull is built from a list of measured and predicted phases of these elements, in the same method. Most of those were relaxed by a learned potential and then loosely by DFT, which in a few left the potential's cell as it was.", "In our tests the cohesive energies of 22 transition metals missed by 0.4 eV per atom on average, and a compound carries its elements' errors in proportion.", "The states at the Fermi level are averaged over about 0.1 eV.", "A label such as Mg1 counts that element's sites, in the structure's order.", "Our list of phases has no other structure of this formula, so none was compared.", "r²SCAN can choose the wrong magnetic order in a metal."], "values": {"formation_energy_eV_per_atom": -0.417, "energy_above_hull_meV_per_atom": 0, "cohesive_energy_eV_per_atom": 3.2, "band_gap_eV": 0.0, "states_at_fermi_level_per_eV_per_atom": 0.44, "unenhanced_sommerfeld_coefficient_mJ_per_K2_per_mol_of_atoms": 1.05, "density_g_per_cm3": 5.1, "volume_Å3_per_atom": 23.96, "magnetic_order": "antiferromagnetic", "kind_of_order_is_decided_in_this_method": true, "net_moment_μB_per_formula_unit": 0.0, "formation_energy_with_spin_orbit_eV_per_atom": -0.437, "band_gap_with_spin_orbit_eV": 0.0, "states_at_fermi_level_with_spin_orbit_per_eV_per_atom": 0.44, "dimensions_of_bonding": 3, "is_polar": true, "nearest_neighbours_Å": {"Mg–Al": 2.86, "Mg–Hg": 2.88, "Y–Hg": 3.13, "Gd–Hg": 3.15}, "neighbours": {"Gd": "1 Hg at 3.15 Å, 4 Al at 3.18 Å, 6 Mg (2 at 3.35 and 4 at 3.55 Å) and 4 Y (2 at 3.83 and 2 at 3.84 Å)", "Y": "1 Hg at 3.13 Å, 4 Al (2 at 3.16 and 2 at 3.17 Å), 6 Mg (2 at 3.36, 2 at 3.54 and 2 at 3.55 Å), 2 Y at 3.82 Å and 2 Gd at 3.83 and 3.84 Å", "Mg1": "2 Al at 2.87 Å, 2 Hg at 2.88 Å, 2 Mg at 3.11 Å, 2 Gd at 3.35 Å and 4 Y at 3.55 Å", "Mg2": "2 Al at 2.86 Å, 2 Hg at 2.90 Å, 2 Mg at 3.11 and 3.12 Å, 4 Y (2 at 3.36 and 2 at 3.54 Å) and 2 Gd at 3.55 Å", "Hg": "6 Mg (2 at 2.88 and 4 at 2.90 Å), 2 Y at 3.13 Å and 1 Gd at 3.15 Å", "Al": "3 Mg (2 at 2.86 and 1 at 2.87 Å), 4 Y (2 at 3.16 and 2 at 3.17 Å) and 2 Gd at 3.18 Å"}, "lowest_mixture_of_other_formulas": [{"formula": "Y3Mg3HgAl2", "space_group": "P-62m", "share_of_atoms": 0.5, "formation_energy_eV_per_atom": -0.431, "structure_is_from": "OQMD"}, {"formula": "YMgHg", "space_group": "P-62m", "share_of_atoms": 0.167, "formation_energy_eV_per_atom": -0.498, "structure_is_by_analogy": true}, {"formula": "GdMg3", "space_group": "Pm-3m", "share_of_atoms": 0.148, "formation_energy_eV_per_atom": -0.118, "structure_is_by_analogy": true}, {"formula": "GdAl2", "space_group": "Fd-3m", "share_of_atoms": 0.139, "formation_energy_eV_per_atom": -0.568, "structure_is_from": "the Materials Project"}, {"formula": "Gd3Al2", "space_group": "P4_2/mnm", "share_of_atoms": 0.046, "formation_energy_eV_per_atom": -0.413, "structure_is_by_analogy": true}], "energy_above_that_mixture_meV_per_atom": -4}, "structure": {"cell": {"a": 4.542, "b": 12.851, "c": 7.388}, "sites": [["Gd", "2a", 0, 0, 0], ["Y", "4d", 0, 0.2117, 0.3648], ["Mg", "2b", 0.5, 0, 0.3331], ["Mg", "4e", 0.5, 0.1212, 0.6975], ["Hg", "2a", 0, 0, 0.5739], ["Al", "4e", 0.5, 0.1672, 0.0766]], "relaxed_in": "r²SCAN", "before_relaxation": {"source": "a calculated one from the Open Quantum Materials Database", "space_group": "Amm2", "cell": {"a": 4.52, "b": 12.899, "c": 7.417}, "sites": [["Gd", "2a", 0, 0, 0], ["Y", "4d", 0, 0.2128, 0.3616], ["Mg", "2b", 0.5, 0, 0.3302], ["Mg", "4e", 0.5, 0.1221, 0.6962], ["Hg", "2a", 0, 0, 0.5733], ["Al", "4e", 0.5, 0.1671, 0.0745]]}}, "notes_on_the_results": {"notes": ["The formation energy is relative to ferromagnetic hcp Gd, hcp Y (ferromagnetic in r²SCAN, unlike the real metal; the moments lower that metal by about 40 meV per Y atom), hcp Mg, solid Hg and fcc Al.", "The GdMg₃ in the mixture lies 18 meV per atom below a measured form, which is in space group Fm-3m (COD 1523327)."]}, "run_times": {"relaxation_and_ground_state": ["The learned potential PET-OMat, first guess at the structure, which DFT may not use (9 atoms): 9 s on 4 vCPUs (Intel Xeon).", "Our DFT code, r²SCAN single point, 6 runs (9 atoms, spin-polarised): from 23 s (45 k-points) to 51 s (150 k-points, light settings) on 4 vCPUs (Intel Xeon), summing to 4.2 min.", "Our DFT code, r²SCAN single point, 8 runs (spin-polarised): from 13 s (18 atoms, 75 k-points, light settings) to 34 s (18 atoms, 216 k-points) on 16 vCPUs, summing to 3.0 min.", "Our DFT code, r²SCAN relaxation (9 atoms, 180 k-points, spin-polarised, 5 steps): 30 s on 16 vCPUs (Intel Xeon).", "Our DFT code, r²SCAN single point with band energies (18 atoms, 216 k-points, bands at 179 k-points, spin-polarised): 2.8 min on 16 vCPUs (Intel Xeon).", "Our DFT code, r²SCAN single point with density of states (18 atoms, 48 k-points, 384-point k-mesh for the density of states, spin-polarised): 89 s on 16 vCPUs (Intel Xeon).", "Our DFT code, r²SCAN+SOC single point with density of states (18 atoms, 48 k-points, 384-point k-mesh for the density of states): 4.6 min on 16 vCPUs (Intel Xeon).", "Together these used 3.6 vCPU-hours."]}}